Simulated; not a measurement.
{"formula": "Mg2P2O7", "space_group": "C2/m", "property": "electronic permittivity and Born charges", "method": {"name": "HSE06 perturbation theory, with the ions held, on the structure from r²SCAN", "program": "dft", "known_error": "In our tests of HSE06 on 19 crystals without moments, the electronic permittivity was typically 2% from the measured one, and at worst 35% too low."}, "notes": ["The indices and the reflectance, at normal incidence, hold well below the gap and above the vibrations, and the polarisability is by Clausius and Mossotti's relation. A single permittivity is a mean over directions, and the single index and the reflectance follow from the mean electronic permittivity. The principal indices are listed lowest first, and the birefringence is their spread.", "Tensors have x along a and y in the plane of a and b, and a Born tensor is that of the atom at its site's listed position, with a row for each direction of the field. An element's sites are numbered in the structure's order.", "The structure's stability wasn't tested in HSE06.", "The remaining notes are on the crystal's structure and ground state.", "The gap in r²SCAN is typically 20 to 30% too narrow, by our tests."], "structure": {"cell": {"a": 6.462, "b": 8.288, "c": 4.507, "beta": 103.66}, "sites": [["Mg", "4g", 0, 0.3121, 0], ["P", "4i", 0.2198, 0, 0.4065], ["O", "2c", 0, 0, 0.5], ["O", "4i", 0.3811, 0, 0.7131], ["O", "8j", 0.2264, 0.1524, 0.2203]], "relaxed_in": "r²SCAN", "starting_structure": "a calculated one from the Materials Project"}, "values": {"electronic_permittivity": 2.59, "refractive_index": 1.61, "principal_refractive_indices": [1.599, 1.601, 1.631], "birefringence": 0.032, "reflectance_below_the_gap": 0.055, "electronic_polarisability_Å3_per_formula_unit": 9.72, "electronic_permittivity_tensor": [[2.66, 0, -0.02], [0, 2.56, 0], [-0.02, 0, 2.57]], "born_charges_e": [{"site": "Mg", "mean": 2.23, "tensor": [[2.19, 0, 0.02], [0, 2.25, 0], [0.03, 0, 2.25]]}, {"site": "P", "mean": 3.76, "tensor": [[4.3, 0, -0.15], [0, 3.44, 0], [-0.18, 0, 3.53]]}, {"site": "O1", "mean": -1.98, "tensor": [[-3.85, 0, 0.8], [0, -0.93, 0], [0.77, 0, -1.16]]}, {"site": "O2", "mean": -1.69, "tensor": [[-1.66, 0, -0.53], [0, -1.32, 0], [-0.39, 0, -2.11]]}, {"site": "O3", "mean": -1.65, "tensor": [[-1.46, -0.09, 0.13], [-0.03, -1.95, 0.52], [0.08, 0.55, -1.54]]}]}, "measured": ["Measured on Mg2P2O7 (P21/c): refractive index 1.602.", "Measured on Mg2P2O7 (monoclinic, P21/c): refractive index 1.604 (at 589 nm, anisotropic crystal).", "Measured on Mg2P2O7 (monoclinic, P21/c): refractive index 1.604 (at 589 nm)."], "ground_state": {"method": "r²SCAN", "program": "dft", "energy_above_hull_meV_per_atom": 0, "magnetic_order": "none"}, "run_times": {"this_property": ["HSE06 single point (11 atoms, 24 k-points): 12 s on 16 vCPUs (AMD EPYC).", "HSE06 DFPT permittivity and Born charges with their ground state (11 atoms, 24 k-points, 96-point k-mesh for the field's response in a reduced basis, 3×3×3 k-mesh for the exact exchange in that response): 21 min on 16 vCPUs (AMD EPYC).", "Together these used 5.6 vCPU-hours."]}}